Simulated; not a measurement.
{"formula": "Sr4FeNbO8", "space_group": "Cmmm", "property": "relaxed structure and formation energy", "method": {"name": "r²SCAN+U (U = 2.5 eV on Fe)", "program": "dft", "known_error": "On oxides and halides with a U in our tests, it missed measured formation enthalpies by 0.03 eV per atom and volumes by 1% on average. Its competing phases and elements may have used one too. Put on one zero, their energies agreed within 0.13 meV per atom in nine of ten, but about one magnetic run in fifty ended in another state."}, "notes": ["A learned potential took the relaxation's first steps, and DFT finished it. No distortion of lower symmetry was looked for, except any that an order of spins or orbitals brings, so the crystal may be unstable against one.", "The hull is built from a list of measured and predicted phases of these elements, in the same method. Most of those were relaxed by a learned potential and then loosely by DFT, which in a few left the potential's cell as it was.", "The energies of the metals with a U, and of O₂, F₂ and Cl₂, each have a shift that is fitted to measured formation enthalpies.", "A label such as Sr1 counts that element's sites, in the structure's order.", "The formation energy is relative to fcc Sr (ferromagnetic in r²SCAN, unlike the real metal; the moments lower that metal by about 8 meV per Sr atom), Fe's fitted energy, bcc Nb and O₂'s fitted energy.", "Our list of phases has no other structure of this formula, so none was compared.", "Its gap is called direct or indirect in the zone of the magnetic cell, which is twice as large as the crystal's primitive cell and folds its bands.", "In our tests on oxides, the gap in r²SCAN with a U missed measured ones by 0.5 eV on average, and was about as often too wide as too narrow.", "r²SCAN+U can choose the wrong magnetic order, or give one to a crystal that really has none."], "values": {"formation_energy_eV_per_atom": -2.986, "energy_above_hull_meV_per_atom": 0, "band_gap_eV": 2.12, "gap_is_direct": false, "least_direct_gap_eV": 2.16, "density_g_per_cm3": 5.26, "volume_Å3_per_atom": 14.14, "magnetic_order": "antiferromagnetic", "kind_of_order_is_decided_in_this_method": true, "net_moment_μB_per_formula_unit": 0.0, "dimensions_of_bonding": 3, "is_polar": false, "nearest_neighbours_Å": {"Nb–O": 1.95, "Fe–O": 2.0, "Sr–O": 2.42}, "neighbours": {"Sr1": "9 O (1 at 2.42, 4 at 2.72 and 4 at 2.80 Å)", "Sr2": "9 O (1 at 2.47, 4 at 2.69 and 4 at 2.80 Å)", "Fe": "6 O (4 at 2.00 and 2 at 2.05 Å) [FeO₆ octahedron]", "Nb": "6 O (4 at 1.95 and 2 at 2.03 Å) [NbO₆ octahedron]", "O1": "1 Fe at 2.05 Å and 5 Sr (1 at 2.42 and 4 at 2.80 Å)", "O2": "1 Nb at 2.03 Å and 5 Sr (1 at 2.47 and 4 at 2.80 Å)", "O3": "1 Nb at 1.95 Å, 1 Fe at 2.00 Å (Nb–O–Fe 180°) and 4 Sr (2 at 2.69 and 2 at 2.72 Å)"}, "shortest_distances_of_other_pairs_Å": {"Sr–Fe": 3.34, "Sr–Nb": 3.34, "Sr–Sr": 3.67, "Fe–Nb": 3.95}, "lowest_mixture_of_other_formulas": [{"formula": "Sr6Nb2O11", "space_group": "P1", "share_of_atoms": 0.543, "formation_energy_eV_per_atom": -3.231, "structure_is_from": "Alexandria"}, {"formula": "Sr3Fe2O6", "space_group": "I4/mmm", "share_of_atoms": 0.314, "formation_energy_eV_per_atom": -2.55, "structure_is_from": "the Materials Project"}, {"formula": "Sr2FeNbO6", "space_group": "I4/m", "share_of_atoms": 0.143, "formation_energy_eV_per_atom": -2.947, "structure_is_from": "OQMD"}], "energy_above_that_mixture_meV_per_atom": -9}, "structure": {"cell": {"a": 5.593, "b": 12.662, "c": 5.589}, "sites": [["Sr", "4i", 0, 0.3525, 0], ["Sr", "4j", 0, 0.1448, 0.5], ["Fe", "2a", 0, 0, 0], ["Nb", "2c", 0.5, 0, 0.5], ["O", "4i", 0, 0.1617, 0], ["O", "4j", 0, 0.34, 0.5], ["O", "8o", 0.2521, 0, 0.2535]], "relaxed_in": "r²SCAN+U (U = 2.5 eV on Fe)", "before_relaxation": {"source": "a guess, made by putting other elements into another crystal's structure, and relaxing or resizing it with learned potentials", "space_group": "Cmmm", "cell": {"a": 5.528, "b": 12.715, "c": 5.512}, "sites": [["Sr", "4i", 0, 0.3509, 0], ["Sr", "4j", 0, 0.1448, 0.5], ["Fe", "2a", 0, 0, 0], ["Nb", "2c", 0.5, 0, 0.5], ["O", "4i", 0, 0.1617, 0], ["O", "4j", 0, 0.3394, 0.5], ["O", "8o", 0.2467, 0, 0.2474]]}}, "notes_on_the_results": {"notes": ["Through its 9 O, Sr1 shares faces with 5 Sr, 2 Fe and 2 Nb, edges with 4 Sr, and corners with 8 Sr and 1 Fe. Through its 9 O, Sr2 shares faces with 5 Sr, 2 Fe and 2 Nb, edges with 4 Sr, and corners with 8 Sr and 1 Nb. Through its 6 O, Fe shares faces with 8 Sr, and corners with 2 Sr and 4 Nb. Through its 6 O, Nb shares faces with 8 Sr, and corners with 2 Sr and 4 Fe.", "The relaxed crystal is itself among the listed phases, one built by analogy with a form of Sr₄CoNbO₈.", "Occupations of the d shells' natural orbitals, out of 1 for each spin, with U = 2.5 eV on Fe: Fe, majority 1.00 × 3, 0.99 × 2 and minority 0.29, 0.23, 0.10 × 2, 0.08."]}, "run_times": {"relaxation_and_ground_state": ["The learned potential PET-OMat, first guess at the structure, which DFT may not use (14 atoms): 10 s on 4 vCPUs (AMD EPYC).", "r²SCAN+U single point, 11 runs: from 10 s (14 atoms, 36 k-points, light settings) to 27 s (28 atoms, 16 k-points, spin-polarised, light settings) on 4 vCPUs (AMD EPYC), summing to 3.2 min.", "r²SCAN+U single point, 4 runs (spin-polarised): from 8 s (28 atoms, 24 k-points, light settings) to 20 s (28 atoms, 135 k-points) on 16 vCPUs (AMD EPYC), summing to 55 s.", "r²SCAN+U relaxation, 2 runs (14 atoms, 48 k-points, spin-polarised): 11 s (6 steps) and 18 s (7 steps) on 16 vCPUs (AMD EPYC).", "r²SCAN+U search for the lowest filling of the orbitals (14 atoms, 3×3×3 k-mesh, spin-polarised, light settings): 4.4 min on 4 vCPUs (AMD EPYC).", "r²SCAN+U single point with band energies, 2 runs (28 atoms, 135 k-points, spin-polarised): 31 s (bands at 30 k-points) and 35 s (bands at 46 k-points) on 16 vCPUs (AMD EPYC).", "Together these used 71 vCPU-minutes."]}}